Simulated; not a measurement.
{"material": "amorphous Si₆₀Al₄₀ oxynitride with 32% N", "nominal_atomic_percent": {"Al": 15.68, "N": 19.46, "O": 41.35, "Si": 23.51}, "how_its_cells_were_made": "The learned potential PET-MAD-S 1.6 cooled 6 melts of about 102 atoms (starting temperature 4100 to 4300 K) at 89 to 95 K/ps, with its pressure corrected to DFT's, to 45% of their starting temperature, and then to 300 K in a few ps. VASP, in r²SCAN+rVV10 without spin, then relaxed each glass's atoms and volume at 0 K. Springs kept the hot anions from pairing. So fast a quench leaves more disorder than a real glass has, and the composition may really crystallise or unmix.", "cell": "Number 5 of 6. One cell's values scatter about the glass's.", "atoms_in_the_cell": {"Al": 15, "N": 19, "O": 42, "Si": 24}, "structure": {"method": "A learned potential's quench, last relaxed in r²SCAN+rVV10 by our DFT code.", "cubic_cell_side_angstrom": 10.575, "positions_angstrom": {"Al": [[0.83, 1.74, 3.57], [3.35, 8.06, 1.19], [8.42, 4.79, 8.61], [6.51, 2.55, 3.03], [4.81, 8.24, 8.95], [2.75, 2.16, 9.47], [10.31, 8.58, 7.18], [1.72, 0.22, 1.41], [8.94, 1.81, 9.79], [1.68, 4.23, 3.75], [10.23, 5.44, 6.27], [5.75, 0.09, 7.61], [3.99, 1.79, 3.99], [2.42, 9.55, 3.82], [8.55, 7.07, 1.07]], "N": [[2.7, 7.09, 6.41], [2.39, 6.54, 1.43], [8.83, 2.28, 6.2], [10.11, 4.74, 7.93], [5.6, 10.36, 1.25], [6.3, 8.64, 3.51], [4.39, 6.42, 8.29], [3.4, 4.98, 3.52], [6.68, 9.79, 6.25], [7.85, 8.6, 0.23], [6.02, 5.74, 4.39], [4.15, 4.46, 6.23], [8.69, 8.51, 8.0], [8.79, 4.99, 5.25], [7.05, 5.28, 7.31], [2.5, 9.8, 5.75], [5.85, 1.99, 7.1], [10.2, 1.09, 8.52], [1.42, 3.29, 9.92]], "O": [[5.23, 2.3, 10.4], [1.13, 0.08, 3.28], [6.58, 0.84, 3.5], [0.05, 7.26, 6.09], [0.83, 10.37, 10.56], [7.5, 7.4, 5.58], [2.73, 9.44, 2.01], [10.17, 6.87, 1.6], [9.58, 10.16, 6.34], [3.81, 8.5, 10.25], [0.92, 1.9, 1.73], [0.89, 1.36, 6.06], [6.22, 4.75, 9.72], [7.74, 0.63, 7.92], [3.53, 1.7, 6.04], [1.76, 7.9, 3.99], [8.52, 6.3, 9.83], [0.85, 4.46, 1.87], [4.3, 9.36, 7.62], [2.24, 0.76, 8.26], [10.55, 3.15, 4.2], [6.42, 7.37, 8.92], [4.19, 10.52, 3.79], [0.95, 9.16, 8.21], [3.11, 1.04, 0.32], [4.52, 2.0, 2.29], [8.01, 2.99, 8.71], [3.74, 2.97, 8.36], [4.8, 8.11, 5.47], [9.55, 3.04, 0.33], [2.07, 4.97, 7.86], [7.4, 6.46, 2.16], [5.24, 3.09, 4.34], [1.08, 5.38, 5.02], [2.36, 2.54, 3.9], [7.89, 0.75, 0.06], [6.58, 3.6, 1.6], [4.75, 6.92, 2.13], [0.68, 5.78, 10.09], [4.24, 4.59, 0.84], [6.02, 9.9, 9.25], [8.05, 2.96, 3.64]], "Si": [[8.99, 3.37, 4.79], [6.92, 10.05, 0.11], [10.02, 1.22, 6.83], [3.66, 5.61, 1.98], [5.61, 3.83, 0.38], [0.86, 6.04, 1.1], [2.32, 0.68, 6.55], [4.66, 1.2, 0.9], [1.5, 6.99, 5.24], [5.7, 10.19, 2.99], [7.32, 5.77, 5.64], [3.34, 5.71, 7.22], [8.1, 9.81, 7.09], [3.54, 8.6, 6.35], [0.5, 3.16, 0.77], [7.96, 7.79, 9.33], [7.5, 2.19, 7.34], [4.41, 2.89, 6.94], [6.17, 6.93, 3.04], [5.91, 5.8, 8.47], [0.82, 10.55, 8.99], [4.68, 4.66, 4.59], [0.91, 4.65, 8.94], [6.35, 8.52, 5.23]]}}, "density": {"method": "The volume that VASP's r²SCAN+rVV10 gave after the learned potential's quench.", "known_error": "It was 4% from the measured density (root mean square) in 45 oxide glasses and dense films.", "g_per_cm3": 2.83}, "thermal_conductivity": {"method": "Calculated by the harmonic theory of Allen and Feldman, in r²SCAN+rVV10 without spin, by our plane-wave PAW DFT code. That relaxed the cell's atoms again at its volume, to 0.003 eV/Å, and found its force constants by perturbation theory, at 500 eV and Γ. They were interpolated to 4×4×4 wavevectors, with the long-ranged forces of the Born charges. A mode's diffusivity sums its couplings to the others by the heat flux, and we gave that sum's delta function a Gaussian's standard deviation of 1.6 meV, which is four spacings of the lower half of the modes. The modes have Bose–Einstein statistics, and the structure is frozen at every temperature. Anharmonicity, the long free paths of sound waves, any electrons' heat and a film's interfaces are left out.", "known_error": "It usually reads low, and it failed its check on films. For about 55 bulk oxide glasses at room temperature, it gave a median 0.8 of the measured value, and 0.65 to 1.1 for eight in ten. About a quarter of those were measured as diffusivities, which we multiplied by our own heat capacities. For 19 oxide and nitride films the median was 0.8 too, but that range was 0.5 to 1.6, and it predicted the changes between one laboratory's films no better than assuming none. In–Zn and In–Ga–Zn oxides read 0.45 to 0.75, and no oxide of Hf or Zr could be checked. Other temperatures are nearly unchecked, and the cold values can be much lower still, as Si₃N₄'s was at 100 K.", "cautions": ["Some of these results are doubtful; see the notes after them."], "at_300_k_w_per_m_k": 1.18, "along_x_y_and_z_at_300_k_w_per_m_k": [1.23, 1.2, 1.1], "by_temperature_w_per_m_k": {"100 K": 0.47, "150 K": 0.728, "200 K": 0.924, "250 K": 1.07, "300 K": 1.18, "400 K": 1.32, "500 K": 1.41, "600 K": 1.47}, "notes_on_the_results": {"cautions": ["In this cell, halving or doubling the Gaussian changes the value at 100 K by 11%."]}}, "dielectric_response": {"method": "Perturbation theory in r²SCAN+rVV10 by our DFT code, on a shifted 2×2×2 mesh, with the ions' part from the harmonic modes at Γ. One soft mode can dominate that part in a cell.", "known_error": "These weren't themselves checked against measurements. In 356 oxide cells both constants were a median 2% above those of a method in VASP, whose static constant erred by about 25% against measured oxides. That one was 1.6 to 1.8 times too high for five of nine films with much La or Zr, and only 0.4 to 0.6 of the four highest measured constants, those of Nb₂O₅, SrTa₂O₆, LaLuO₃ and a bismuth borate.", "electronic_dielectric_constant": 2.94, "static_dielectric_constant": 6.88, "mean_born_charges_e": {"Al": 2.83, "N": -2.14, "O": -1.85, "Si": 3.15}}, "run_times": ["r²SCAN+rVV10 relaxation, perturbation theory with a field and Allen–Feldman sums in our DFT code (100 atoms): 368 s on 16 vCPUs (AMD EPYC)."]}